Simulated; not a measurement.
{"series": "Core levels after adsorption of SiH2(NEt2)2 on hydroxylated amorphous oxides", "what_changes": "the oxide", "about": "These values are gathered from the members' own records, and the series may have further members that aren't given here. A pair of members is compared in the methods that have both. The methods disagree on it if two put it in opposite orders, each by more than any stated margin, and it's otherwise too close to tell if one is within that margin. Signs are counted likewise. A percentage is null where the mean size is within the margin. Agreement between methods doesn't show that they're right.", "quantities": [{"quantity": "Si 2p3/2 binding energy from the clean face's vacuum level, in eV", "methods_and_checks": ["Plane-wave PAW DFT in VASP 6.6.1, as the difference of total energies with and without a core hole, corrected on a surface for the hole's periodic images. Each functional takes the same structure, which r²SCAN+rVV10 in our DFT code relaxed, mostly from a learned potential's proposal. Each element's binding energies are tied to one measured line, so the functionals' agreement on their size shows little, and it's their changes between members that test them. The runs have a frozen core, and on our test molecules r²SCAN's 2p shifts of Al, Si, P and S were on average 6 to 7% larger than all-electron PySCF's, by up to 0.6 eV, and some metals' were off by as large a share or more. A small shift whose initial- and final-state parts nearly cancel can be off by a larger one. A member with unlike atoms of an element gives the sort that its note names. Unless the quantity names an element, that atom can be of another element from one member to the next, as the one that binds comes first. Outside metals each face has its own zero, its vacuum level, so a change of binding energy between faces includes that of their potentials, and spectra wouldn't show it as it stands. Members can differ in their site and coverage, and their own records have the known errors."], "members": [{"member": "amorphous Al₂O₃ with 7.2 OH per nm²", "note": "2p3/2 of Si in SiH2(NEt2)2, bonded to 2 H and 2 N; its sort is unchecked against measurements", "r²SCAN": 106.43, "HSE06": 106.51, "PBEsol": 106.32}, {"member": "amorphous SiO₂ with 4.1 OH per nm²", "note": "2p3/2 of Si in SiH2(NEt2)2 (which has no bond to the surface), bonded to 2 H and 2 N; its sort is unchecked against measurements", "r²SCAN": 106.3, "HSE06": 106.35, "PBEsol": 106.21}, {"member": "amorphous InGaZnO₄ with 6.9 OH per nm²", "note": "2p3/2 of Si in SiH2(NEt2)2, bonded to 2 H and 2 N, and to O of the surface; its sort is unchecked against measurements", "r²SCAN": 105.29, "HSE06": 105.38, "PBEsol": 105.2}], "agreement": {"margin": 0.1, "all methods": {"on_each_member's_sign": {"agree": 3, "disagree": 0}, "on_each_pair's_order": {"agree": 3, "disagree": 0}}, "HSE06 against r²SCAN": {"on_each_member's_sign": {"agree": 3, "disagree": 0}, "on_each_pair's_order": {"agree": 3, "disagree": 0}, "mean_difference": 0.0733, "mean_absolute_difference_as_percent_of_the_mean_size": 0.1, "mean_absolute_difference_in_changes_between_members_as_percent_of_their_mean_size": 3.5}, "PBEsol against r²SCAN": {"on_each_member's_sign": {"agree": 3, "disagree": 0}, "on_each_pair's_order": {"agree": 3, "disagree": 0}, "mean_difference": -0.0967, "mean_absolute_difference_as_percent_of_the_mean_size": 0.1, "mean_absolute_difference_in_changes_between_members_as_percent_of_their_mean_size": 1.8}}}, {"quantity": "shift from free SiH2(NEt2)2's Si bonded to 2 H and 2 N, in eV", "methods_and_checks": ["Plane-wave PAW DFT in VASP 6.6.1, as the difference of total energies with and without a core hole, corrected on a surface for the hole's periodic images. Each functional takes the same structure, which r²SCAN+rVV10 in our DFT code relaxed, mostly from a learned potential's proposal. Each element's binding energies are tied to one measured line, so the functionals' agreement on their size shows little, and it's their changes between members that test them. The runs have a frozen core, and on our test molecules r²SCAN's 2p shifts of Al, Si, P and S were on average 6 to 7% larger than all-electron PySCF's, by up to 0.6 eV, and some metals' were off by as large a share or more. A small shift whose initial- and final-state parts nearly cancel can be off by a larger one. A member with unlike atoms of an element gives the sort that its note names. Unless the quantity names an element, that atom can be of another element from one member to the next, as the one that binds comes first. Outside metals each face has its own zero, its vacuum level, so a change of binding energy between faces includes that of their potentials, and spectra wouldn't show it as it stands. Members can differ in their site and coverage, and their own records have the known errors."], "members": [{"member": "amorphous Al₂O₃ with 7.2 OH per nm²", "note": "2p3/2 of Si in SiH2(NEt2)2, bonded to 2 H and 2 N; counted from free SiH2(NEt2)2's Si bonded to 2 H and 2 N; its sort is unchecked against measurements", "r²SCAN": 0.31, "HSE06": 0.35, "PBEsol": 0.26}, {"member": "amorphous SiO₂ with 4.1 OH per nm²", "note": "2p3/2 of Si in SiH2(NEt2)2 (which has no bond to the surface), bonded to 2 H and 2 N; counted from free SiH2(NEt2)2's Si bonded to 2 H and 2 N; its sort is unchecked against measurements", "r²SCAN": 0.19, "HSE06": 0.19, "PBEsol": 0.15}, {"member": "amorphous InGaZnO₄ with 6.9 OH per nm²", "note": "2p3/2 of Si in SiH2(NEt2)2, bonded to 2 H and 2 N, and to O of the surface; counted from free SiH2(NEt2)2's Si bonded to 2 H and 2 N; its sort is unchecked against measurements", "r²SCAN": -0.83, "HSE06": -0.78, "PBEsol": -0.86}], "agreement": {"margin": 0.1, "all methods": {"on_each_member's_sign": {"agree": 3, "disagree": 0}, "on_each_pair's_order": {"agree": 3, "disagree": 0}}, "HSE06 against r²SCAN": {"on_each_member's_sign": {"agree": 3, "disagree": 0}, "on_each_pair's_order": {"agree": 3, "disagree": 0}, "mean_difference": 0.03, "mean_absolute_difference_as_percent_of_the_mean_size": 6.8, "mean_absolute_difference_in_changes_between_members_as_percent_of_their_mean_size": 4.4}, "PBEsol against r²SCAN": {"on_each_member's_sign": {"agree": 3, "disagree": 0}, "on_each_pair's_order": {"agree": 3, "disagree": 0}, "mean_difference": -0.04, "mean_absolute_difference_as_percent_of_the_mean_size": 9.0, "mean_absolute_difference_in_changes_between_members_as_percent_of_their_mean_size": 1.8}}}, {"quantity": "N 1s binding energy from the clean face's vacuum level, in eV", "methods_and_checks": ["Plane-wave PAW DFT in VASP 6.6.1, as the difference of total energies with and without a core hole, corrected on a surface for the hole's periodic images. Each functional takes the same structure, which r²SCAN+rVV10 in our DFT code relaxed, mostly from a learned potential's proposal. Each element's binding energies are tied to one measured line, so the functionals' agreement on their size shows little, and it's their changes between members that test them. The runs have a frozen core, and on our test molecules r²SCAN's 2p shifts of Al, Si, P and S were on average 6 to 7% larger than all-electron PySCF's, by up to 0.6 eV, and some metals' were off by as large a share or more. A small shift whose initial- and final-state parts nearly cancel can be off by a larger one. A member with unlike atoms of an element gives the sort that its note names. Unless the quantity names an element, that atom can be of another element from one member to the next, as the one that binds comes first. Outside metals each face has its own zero, its vacuum level, so a change of binding energy between faces includes that of their potentials, and spectra wouldn't show it as it stands. Members can differ in their site and coverage, and their own records have the known errors."], "members": [{"member": "amorphous Al₂O₃ with 7.2 OH per nm²", "note": "1s of N in SiH2(NEt2)2, bonded to 2 C and Si, and to Al of the surface; its sort is unchecked against measurements", "r²SCAN": 404.42, "HSE06": 404.51, "PBEsol": 404.51}, {"member": "amorphous SiO₂ with 4.1 OH per nm²", "note": "1s of N in SiH2(NEt2)2 (which has no bond to the surface), bonded to 2 C and Si; the mean of 1 at 403.51 and 1 at 403.89 in r²SCAN; its sort is unchecked against measurements", "r²SCAN": 403.7, "HSE06": 403.72, "PBEsol": 403.82}, {"member": "amorphous InGaZnO₄ with 6.9 OH per nm²", "note": "1s of N in SiH2(NEt2)2, bonded to 2 C and Si, and to Ga of the surface; its sort is unchecked against measurements", "r²SCAN": 403.55, "HSE06": 403.65, "PBEsol": 403.68}], "agreement": {"margin": 0.1, "all methods": {"on_each_member's_sign": {"agree": 3, "disagree": 0}, "on_each_pair's_order": {"agree": 2, "disagree": 0, "too_close_to_tell": 1}}, "HSE06 against r²SCAN": {"on_each_member's_sign": {"agree": 3, "disagree": 0}, "on_each_pair's_order": {"agree": 2, "disagree": 0, "too_close_to_tell": 1}, "mean_difference": 0.07, "mean_absolute_difference_as_percent_of_the_mean_size": 0.0, "mean_absolute_difference_in_changes_between_members_as_percent_of_their_mean_size": 9.2}, "PBEsol against r²SCAN": {"on_each_member's_sign": {"agree": 3, "disagree": 0}, "on_each_pair's_order": {"agree": 3, "disagree": 0}, "mean_difference": 0.113, "mean_absolute_difference_as_percent_of_the_mean_size": 0.0, "mean_absolute_difference_in_changes_between_members_as_percent_of_their_mean_size": 4.6}}}, {"quantity": "shift from free SiH2(NEt2)2's N bonded to 2 C and Si, in eV", "methods_and_checks": ["Plane-wave PAW DFT in VASP 6.6.1, as the difference of total energies with and without a core hole, corrected on a surface for the hole's periodic images. Each functional takes the same structure, which r²SCAN+rVV10 in our DFT code relaxed, mostly from a learned potential's proposal. Each element's binding energies are tied to one measured line, so the functionals' agreement on their size shows little, and it's their changes between members that test them. The runs have a frozen core, and on our test molecules r²SCAN's 2p shifts of Al, Si, P and S were on average 6 to 7% larger than all-electron PySCF's, by up to 0.6 eV, and some metals' were off by as large a share or more. A small shift whose initial- and final-state parts nearly cancel can be off by a larger one. A member with unlike atoms of an element gives the sort that its note names. Unless the quantity names an element, that atom can be of another element from one member to the next, as the one that binds comes first. Outside metals each face has its own zero, its vacuum level, so a change of binding energy between faces includes that of their potentials, and spectra wouldn't show it as it stands. Members can differ in their site and coverage, and their own records have the known errors."], "members": [{"member": "amorphous Al₂O₃ with 7.2 OH per nm²", "note": "1s of N in SiH2(NEt2)2, bonded to 2 C and Si, and to Al of the surface; counted from free SiH2(NEt2)2's N bonded to 2 C and Si; its sort is unchecked against measurements", "r²SCAN": 0.9, "HSE06": 0.95, "PBEsol": 0.82}, {"member": "amorphous SiO₂ with 4.1 OH per nm²", "note": "1s of N in SiH2(NEt2)2 (which has no bond to the surface), bonded to 2 C and Si; the mean of 1 at -0.02 and 1 at 0.34 in r²SCAN; counted from free SiH2(NEt2)2's N bonded to 2 C and Si; its sort is unchecked against measurements", "r²SCAN": 0.16, "HSE06": 0.15, "PBEsol": 0.12}, {"member": "amorphous InGaZnO₄ with 6.9 OH per nm²", "note": "1s of N in SiH2(NEt2)2, bonded to 2 C and Si, and to Ga of the surface; counted from free SiH2(NEt2)2's N bonded to 2 C and Si; its sort is unchecked against measurements", "r²SCAN": 0.0, "HSE06": 0.07, "PBEsol": -0.04}], "agreement": {"margin": 0.1, "all methods": {"on_each_member's_sign": {"agree": 2, "disagree": 0, "too_close_to_tell": 1}, "on_each_pair's_order": {"agree": 2, "disagree": 0, "too_close_to_tell": 1}}, "HSE06 against r²SCAN": {"on_each_member's_sign": {"agree": 2, "disagree": 0, "too_close_to_tell": 1}, "on_each_pair's_order": {"agree": 2, "disagree": 0, "too_close_to_tell": 1}, "mean_difference": 0.0367, "mean_absolute_difference_as_percent_of_the_mean_size": 12.3, "mean_absolute_difference_in_changes_between_members_as_percent_of_their_mean_size": 8.9}, "PBEsol against r²SCAN": {"on_each_member's_sign": {"agree": 2, "disagree": 0, "too_close_to_tell": 1}, "on_each_pair's_order": {"agree": 3, "disagree": 0}, "mean_difference": -0.0533, "mean_absolute_difference_as_percent_of_the_mean_size": 15.1, "mean_absolute_difference_in_changes_between_members_as_percent_of_their_mean_size": 4.4}}}, {"quantity": "C 1s binding energy from the clean face's vacuum level, in eV", "methods_and_checks": ["Plane-wave PAW DFT in VASP 6.6.1, as the difference of total energies with and without a core hole, corrected on a surface for the hole's periodic images. Each functional takes the same structure, which r²SCAN+rVV10 in our DFT code relaxed, mostly from a learned potential's proposal. Each element's binding energies are tied to one measured line, so the functionals' agreement on their size shows little, and it's their changes between members that test them. The runs have a frozen core, and on our test molecules r²SCAN's 2p shifts of Al, Si, P and S were on average 6 to 7% larger than all-electron PySCF's, by up to 0.6 eV, and some metals' were off by as large a share or more. A small shift whose initial- and final-state parts nearly cancel can be off by a larger one. A member with unlike atoms of an element gives the sort that its note names. Unless the quantity names an element, that atom can be of another element from one member to the next, as the one that binds comes first. Outside metals each face has its own zero, its vacuum level, so a change of binding energy between faces includes that of their potentials, and spectra wouldn't show it as it stands. Members can differ in their site and coverage, and their own records have the known errors."], "members": [{"member": "amorphous Al₂O₃ with 7.2 OH per nm²", "note": "1s of C in SiH2(NEt2)2, bonded to 2 H, N and C; its sort is unchecked against measurements", "r²SCAN": 291.06, "HSE06": 291.11, "PBEsol": 291.01}, {"member": "amorphous SiO₂ with 4.1 OH per nm²", "note": "1s of C in SiH2(NEt2)2 (which has no bond to the surface), bonded to 2 H, N and C; its sort is unchecked against measurements", "r²SCAN": 291.02, "HSE06": 291.04, "PBEsol": 290.97}, {"member": "amorphous InGaZnO₄ with 6.9 OH per nm²", "note": "1s of C in SiH2(NEt2)2, bonded to 2 H, N and C; the mean of 2 at 290.22 and 2 at 290.32 in r²SCAN; its sort is unchecked against measurements", "r²SCAN": 290.27, "HSE06": 290.32, "PBEsol": 290.26}], "agreement": {"margin": 0.1, "all methods": {"on_each_member's_sign": {"agree": 3, "disagree": 0}, "on_each_pair's_order": {"agree": 2, "disagree": 0, "too_close_to_tell": 1}}, "HSE06 against r²SCAN": {"on_each_member's_sign": {"agree": 3, "disagree": 0}, "on_each_pair's_order": {"agree": 2, "disagree": 0, "too_close_to_tell": 1}, "mean_difference": 0.04, "mean_absolute_difference_as_percent_of_the_mean_size": 0.0, "mean_absolute_difference_in_changes_between_members_as_percent_of_their_mean_size": 3.8}, "PBEsol against r²SCAN": {"on_each_member's_sign": {"agree": 3, "disagree": 0}, "on_each_pair's_order": {"agree": 2, "disagree": 0, "too_close_to_tell": 1}, "mean_difference": -0.0367, "mean_absolute_difference_as_percent_of_the_mean_size": 0.0, "mean_absolute_difference_in_changes_between_members_as_percent_of_their_mean_size": 5.1}}}, {"quantity": "shift from free SiH2(NEt2)2's C bonded to 2 H, N and C, in eV", "methods_and_checks": ["Plane-wave PAW DFT in VASP 6.6.1, as the difference of total energies with and without a core hole, corrected on a surface for the hole's periodic images. Each functional takes the same structure, which r²SCAN+rVV10 in our DFT code relaxed, mostly from a learned potential's proposal. Each element's binding energies are tied to one measured line, so the functionals' agreement on their size shows little, and it's their changes between members that test them. The runs have a frozen core, and on our test molecules r²SCAN's 2p shifts of Al, Si, P and S were on average 6 to 7% larger than all-electron PySCF's, by up to 0.6 eV, and some metals' were off by as large a share or more. A small shift whose initial- and final-state parts nearly cancel can be off by a larger one. A member with unlike atoms of an element gives the sort that its note names. Unless the quantity names an element, that atom can be of another element from one member to the next, as the one that binds comes first. Outside metals each face has its own zero, its vacuum level, so a change of binding energy between faces includes that of their potentials, and spectra wouldn't show it as it stands. Members can differ in their site and coverage, and their own records have the known errors."], "members": [{"member": "amorphous Al₂O₃ with 7.2 OH per nm²", "note": "1s of C in SiH2(NEt2)2, bonded to 2 H, N and C; counted from free SiH2(NEt2)2's C bonded to 2 H, N and C; its sort is unchecked against measurements", "r²SCAN": -0.11, "HSE06": -0.09, "PBEsol": -0.18}, {"member": "amorphous SiO₂ with 4.1 OH per nm²", "note": "1s of C in SiH2(NEt2)2 (which has no bond to the surface), bonded to 2 H, N and C; counted from free SiH2(NEt2)2's C bonded to 2 H, N and C; its sort is unchecked against measurements", "r²SCAN": -0.15, "HSE06": -0.16, "PBEsol": -0.21}, {"member": "amorphous InGaZnO₄ with 6.9 OH per nm²", "note": "1s of C in SiH2(NEt2)2, bonded to 2 H, N and C; the mean of 2 at -0.95 and 2 at -0.84 in r²SCAN; counted from free SiH2(NEt2)2's C bonded to 2 H, N and C; its sort is unchecked against measurements", "r²SCAN": -0.89, "HSE06": -0.88, "PBEsol": -0.92}], "agreement": {"margin": 0.1, "all methods": {"on_each_member's_sign": {"agree": 2, "disagree": 0, "too_close_to_tell": 1}, "on_each_pair's_order": {"agree": 2, "disagree": 0, "too_close_to_tell": 1}}, "HSE06 against r²SCAN": {"on_each_member's_sign": {"agree": 2, "disagree": 0, "too_close_to_tell": 1}, "on_each_pair's_order": {"agree": 2, "disagree": 0, "too_close_to_tell": 1}, "mean_difference": 0.00667, "mean_absolute_difference_as_percent_of_the_mean_size": 3.5, "mean_absolute_difference_in_changes_between_members_as_percent_of_their_mean_size": 3.8}, "PBEsol against r²SCAN": {"on_each_member's_sign": {"agree": 3, "disagree": 0}, "on_each_pair's_order": {"agree": 2, "disagree": 0, "too_close_to_tell": 1}, "mean_difference": -0.0533, "mean_absolute_difference_as_percent_of_the_mean_size": 13.9, "mean_absolute_difference_in_changes_between_members_as_percent_of_their_mean_size": 5.1}}}, {"quantity": "shift from free SiH2(NEt2)2's C bonded to 3 H and C, in eV", "methods_and_checks": ["Plane-wave PAW DFT in VASP 6.6.1, as the difference of total energies with and without a core hole, corrected on a surface for the hole's periodic images. Each functional takes the same structure, which r²SCAN+rVV10 in our DFT code relaxed, mostly from a learned potential's proposal. Each element's binding energies are tied to one measured line, so the functionals' agreement on their size shows little, and it's their changes between members that test them. The runs have a frozen core, and on our test molecules r²SCAN's 2p shifts of Al, Si, P and S were on average 6 to 7% larger than all-electron PySCF's, by up to 0.6 eV, and some metals' were off by as large a share or more. A small shift whose initial- and final-state parts nearly cancel can be off by a larger one. A member with unlike atoms of an element gives the sort that its note names. Unless the quantity names an element, that atom can be of another element from one member to the next, as the one that binds comes first. Outside metals each face has its own zero, its vacuum level, so a change of binding energy between faces includes that of their potentials, and spectra wouldn't show it as it stands. Members can differ in their site and coverage, and their own records have the known errors."], "members": [{"member": "amorphous Al₂O₃ with 7.2 OH per nm²", "note": "1s of C in SiH2(NEt2)2, bonded to 3 H and C; counted from free SiH2(NEt2)2's C bonded to 3 H and C; its sort is unchecked against measurements", "r²SCAN": -0.05, "HSE06": -0.04, "PBEsol": -0.1}, {"member": "amorphous SiO₂ with 4.1 OH per nm²", "note": "1s of C in SiH2(NEt2)2 (which has no bond to the surface), bonded to 3 H and C; counted from free SiH2(NEt2)2's C bonded to 3 H and C; its sort is unchecked against measurements", "r²SCAN": -0.09, "HSE06": -0.1, "PBEsol": -0.13}, {"member": "amorphous InGaZnO₄ with 6.9 OH per nm²", "note": "1s of C in SiH2(NEt2)2, bonded to 3 H and C; counted from free SiH2(NEt2)2's C bonded to 3 H and C; its sort is unchecked against measurements", "r²SCAN": -0.74, "HSE06": -0.73, "PBEsol": -0.76}], "agreement": {"margin": 0.1, "all methods": {"on_each_member's_sign": {"agree": 1, "disagree": 0, "too_close_to_tell": 2}, "on_each_pair's_order": {"agree": 2, "disagree": 0, "too_close_to_tell": 1}}, "HSE06 against r²SCAN": {"on_each_member's_sign": {"agree": 1, "disagree": 0, "too_close_to_tell": 2}, "on_each_pair's_order": {"agree": 2, "disagree": 0, "too_close_to_tell": 1}, "mean_difference": 0.00333, "mean_absolute_difference_as_percent_of_the_mean_size": 3.4, "mean_absolute_difference_in_changes_between_members_as_percent_of_their_mean_size": 2.9}, "PBEsol against r²SCAN": {"on_each_member's_sign": {"agree": 1, "disagree": 0, "too_close_to_tell": 2}, "on_each_pair's_order": {"agree": 2, "disagree": 0, "too_close_to_tell": 1}, "mean_difference": -0.0367, "mean_absolute_difference_as_percent_of_the_mean_size": 12.5, "mean_absolute_difference_in_changes_between_members_as_percent_of_their_mean_size": 4.3}}}, {"quantity": "shift from the substrate's own line, of a surface atom that the species has changed, in eV", "methods_and_checks": ["Plane-wave PAW DFT in VASP 6.6.1, as the difference of total energies with and without a core hole, corrected on a surface for the hole's periodic images. Each functional takes the same structure, which r²SCAN+rVV10 in our DFT code relaxed, mostly from a learned potential's proposal. Each element's binding energies are tied to one measured line, so the functionals' agreement on their size shows little, and it's their changes between members that test them. The runs have a frozen core, and on our test molecules r²SCAN's 2p shifts of Al, Si, P and S were on average 6 to 7% larger than all-electron PySCF's, by up to 0.6 eV, and some metals' were off by as large a share or more. A small shift whose initial- and final-state parts nearly cancel can be off by a larger one. A member with unlike atoms of an element gives the sort that its note names. Unless the quantity names an element, that atom can be of another element from one member to the next, as the one that binds comes first. Outside metals each face has its own zero, its vacuum level, so a change of binding energy between faces includes that of their potentials, and spectra wouldn't show it as it stands. Members can differ in their site and coverage, and their own records have the known errors."], "members": [{"member": "amorphous Al₂O₃ with 7.2 OH per nm²", "note": "2p3/2 of surface Al bonded to 4 O, and to N of the species; its sort is unchecked against measurements", "r²SCAN": 0.58, "HSE06": 0.6, "PBEsol": 0.55}, {"member": "amorphous InGaZnO₄ with 6.9 OH per nm²", "note": "1s of surface O bonded to Zn and Ga, and to Si of the species; its sort is unchecked against measurements", "r²SCAN": 0.87, "HSE06": 0.85, "PBEsol": 0.89}], "agreement": {"margin": 0.1, "all methods": {"on_each_member's_sign": {"agree": 2, "disagree": 0}, "on_each_pair's_order": {"agree": 1, "disagree": 0}}, "HSE06 against r²SCAN": {"on_each_member's_sign": {"agree": 2, "disagree": 0}, "on_each_pair's_order": {"agree": 1, "disagree": 0}, "mean_difference": 0.0, "mean_absolute_difference_as_percent_of_the_mean_size": 2.8, "mean_absolute_difference_in_changes_between_members_as_percent_of_their_mean_size": 13.8}, "PBEsol against r²SCAN": {"on_each_member's_sign": {"agree": 2, "disagree": 0}, "on_each_pair's_order": {"agree": 1, "disagree": 0}, "mean_difference": -0.005, "mean_absolute_difference_as_percent_of_the_mean_size": 3.4, "mean_absolute_difference_in_changes_between_members_as_percent_of_their_mean_size": 17.2}}}]}